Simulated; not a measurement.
{"formula": "Ba2CeSbO6", "space_group": "C2/m", "property": "electric field gradients and quadrupole couplings", "method": {"name": "r²SCAN+U (U = 1 eV on Ce)", "program": "dft", "known_error": "In our tests on 74 crystals, none a known magnet or with a U, 83 quadrupole couplings lay typically 10% from the measured ones, but small ones can be far off, and in four salts with nearly degenerate d orbitals Fe's Mössbauer splittings were mostly 1.6 to 3 times too large."}, "notes": ["The gradients are for atoms at rest. Vzz is the tensor's principal value of largest size. A coupling is the size of eQVzz/h, for the isotope's tabulated quadrupole moment Q (Stone, IAEA, INDC(NDS)-0833, 2021). A site's number counts its element's sites in the structure's order.", "Spin–orbit coupling is left out, which can move the gradients at and beside Ce and Sb. In our tests it moved some heavy elements' by next to nothing, and Bi's in Bi₂Se₃ by over half.", "The gradients are those of the magnetic state, whose order, uneven filling of the orbitals or slight distortion can give a site a gradient or an asymmetry that the structure's symmetry forbids. Where it makes a site's atoms differ, the largest is given. An NQR line leaves out the hyperfine field of that order, which would split it.", "The remaining notes are on the crystal's structure and ground state.", "In our tests on UO₂, CeO₂ and CeF₃, the gap in r²SCAN+U was about 1 to 3 eV too narrow (against the measured gaps in Chen and Kaltsoyannis, J. Phys. Chem. C 126, 11426, 2022; Lukens et al., Chemical Science, 2023; and Itoh et al., Journal of Luminescence, 2009).", "r²SCAN+U can choose the wrong magnetic order, or give one to a crystal that really has none."], "caution": "Some of these results are doubtful; see the notes after them.", "values": {"sites": {"Ba": {"Vzz_1e21_V_per_m2": -3.45, "asymmetry": 0.65, "isotope": "137Ba", "quadrupole_coupling_size_MHz": 19.7, "highest_NQR_line_MHz": 10.5}, "Ce": {"Vzz_1e21_V_per_m2": null}, "Sb": {"Vzz_1e21_V_per_m2": 0.22, "asymmetry": 0.98, "isotope": "121Sb", "quadrupole_coupling_size_MHz": 2.84, "highest_NQR_line_MHz": 0.753}, "O1": {"Vzz_1e21_V_per_m2": 6.34, "asymmetry": 0.16, "isotope": "17O", "quadrupole_coupling_size_MHz": 3.92, "highest_NQR_line_MHz": 1.17}, "O2": {"Vzz_1e21_V_per_m2": 6.16, "asymmetry": 0.05, "isotope": "17O", "quadrupole_coupling_size_MHz": 3.81, "highest_NQR_line_MHz": 1.14}}}, "structure": {"cell": {"a": 10.518, "b": 6.073, "c": 6.116, "beta": 125.3}, "sites": [["Ba", "4i", 0.2487, 0, 0.746], ["Ce", "2a", 0, 0, 0], ["Sb", "2d", 0, 0.5, 0.5], ["O", "4i", 0.2704, 0, 0.2189], ["O", "8j", 0.0271, 0.2681, 0.2985]], "relaxed_in": "r²SCAN+U (U = 1 eV on Ce)", "starting_structure": "a calculated one from the Open Quantum Materials Database"}, "ground_state": {"method": "r²SCAN+U", "program": "dft", "energy_above_hull_meV_per_atom": 0, "magnetic_order": "ferromagnetic", "kind_of_order_is_decided_in_this_method": false}, "notes_on_the_results": {"notes": ["In 10²¹ V/m², Vzz comes out as −1.73 (asymmetry 0.86) at Ce. That isn't given as a value, since the f shell may be partly filled, and this calculation can't be relied on for which of its orbitals are filled.", "By Löwdin's projections, Sb's p orbital along the axis of Vzz holds 0.60 electrons, and the two across it 0.60 each on average. These counts move charge from anions to cations, so they compare only between sites with like neighbours, and to about 0.03 electron. In our tests an imbalance of under 0.2 electron followed the gradient poorly.", "Where the asymmetry is near 1, Vzz's sign and axis say little.", "The remaining notes are on the crystal's structure and ground state.", "The magnetic order is undecided, since the lowest states are too close to rank with confidence.", "The electrons with a U may settle in several states, and this is the lowest that a search found in this cell."]}, "run_times": {"this_property": ["r²SCAN+U single point with electric field gradients (10 atoms, 6×6×6 k-mesh, spin-polarised): 17 s on 16 vCPUs (AMD EPYC).", "r²SCAN+U single point (10 atoms, 6×6×6 k-mesh, spin-polarised): 21 s on 16 vCPUs (AMD EPYC).", "Together these used 10 vCPU-minutes."]}}